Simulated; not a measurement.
{"material": "monolayer GaSe on Pt₃Sn(111)", "family": "contacts to monolayer semiconductors", "design": {"channel": "GaSe", "contact": "Pt3Sn", "face": null}, "system": "monolayer GaSe on Pt₃Sn(111)", "channel": "GaSe", "contact": "Pt₃Sn", "contact_structure": "L1₂", "contact_face": "(111)", "method": "One unstrained sheet on a slab of the contact, relaxed in r²SCAN+rVV10 by our DFT code, with 0.1 eV of Gaussian smearing, from a structure that the learned potential PET-MAD had chosen and relaxed. The free sheet's HSE06 band edges, with spin–orbit shifts from r²SCAN in VASP, are placed by the electrostatic potential at the sheet's innermost atoms. The values are the cells' weighted mean.", "check_against_measurements": {"summary": "Against published spectra of 18 monolayers on clean conductors (such as those of Bruix et al.), hole barriers were 0.20 eV off (root mean square, and 0.64 at worst), and the change from one channel to another 0.13 eV off, while three monolayer transistors' electron barriers (Xing et al. and Liu et al.) were 0.16 to 0.63 eV under the calculated ones. The change from one contact to another is much less sure: in those spectra it was 0.23 eV off, no better than predicting no change (0.20), and in devices, mostly of thicker flakes that were calculated as one sheet, it was 0.34 eV off against 0.42, a gain that rests on one laboratory's series, with only 5 of 14 large calculated changes measured at half their size or more. One more measured contact gave no result, as its relaxation didn't settle. A later comparison, with one spectrum each of MoSSe, WSSe, PtTe₂, phosphorene, arsenene and PbI₂ (such as that of Sakano et al.), was worse: their hole barriers were 0.38 eV off (0.73 for phosphorene), and a change of channel 0.41 eV, against 0.73 for predicting none. Beyond those, only the dichalcogenides of Mo and W, PtSe₂, InSe and GaSe were compared. The other properties, the metallic compounds and most of the other contacts weren't.", "properties": {"electron barrier": {"bar": "missed, with an error of 0.23 eV in a change of contact in spectra, against 0.20 for predicting no change, though it met the bar in devices and, over all the spectra, for a change of channel", "least_change_taken_as_resolved": "0.45 eV"}, "hole barrier": {"bar": "missed, with an error of 0.23 eV in a change of contact in spectra, against 0.20 for predicting no change, though it met the bar in devices and, over all the spectra, for a change of channel", "least_change_taken_as_resolved": "0.45 eV"}}, "failed": {"a barrier's change between two contacts, against spectra": "an error in a change of 0.23 eV, against a bar of 0.40 and 0.20 for predicting no change, though it beat that against devices"}}, "limits": "This is an ideal, clean and static contact to an undoped sheet, unlike a metal that is evaporated straight onto one. The free sheet's edges are moved rigidly, which leaves out the contact's screening of the gap and the mixing of their states. Barriers read from transistors can be far lower. Only pure Fe, Co and Ni have spin, and no charge density wave is looked for, though a contact's free top layer can relax into one. The sheet can shift one thin slab's work function by up to about 0.3 eV.", "caution": "Some of these results are doubtful; see the notes after them.", "definitions": "The electron barrier is the sheet's conduction edge less the Fermi level, and the hole barrier the Fermi level less its valence edge. The spacing is between the two facing planes of atoms. The work of separation parts the two without letting either relax.", "free_sheet": {"structure": "GaSe type", "lattice_A": [3.75, 3.75], "ionisation_energy_eV": 6.312, "electron_affinity_eV": 3.324}, "values": {"electron_barrier_eV": 0.936, "hole_barrier_eV": 2.052, "work_function_of_slab_underside_eV": 5.246, "vacuum_level_change_on_adding_sheet_eV": -0.984, "rigid_work_of_separation_J_per_m2": 0.67, "spacing_between_outer_planes_A": 2.673}, "cells": [{"contact_thickness": "4 planes", "contact_strains": [0.0103, 0.0103], "area_A2": 85.26, "weight": 0.5, "values": {"electron_barrier_eV": 0.918, "hole_barrier_eV": 2.069, "work_function_of_slab_underside_eV": 5.261, "vacuum_level_change_on_adding_sheet_eV": -1.014, "rigid_work_of_separation_J_per_m2": 0.678, "spacing_between_outer_planes_A": 2.661}, "largest_force_eV_per_A": 0.015, "structure_from_learned_potential": {"cell_A": [[-1.875, 9.743, 0.0], [-7.5, -6.496, 0.0], [0.0, 0.0, 28.6]], "symbols": ["Ga", "Ga", "Se", "Se", "Ga", "Ga", "Se", "Se", "Ga", "Ga", "Se", "Se", "Ga", "Ga", "Se", "Se", "Ga", "Ga", "Se", "Se", "Ga", "Ga", "Se", "Se", "Ga", "Ga", "Se", "Se", "Pt", "Pt", "Pt", "Pt", "Pt", "Pt", "Pt", "Pt", "Pt", "Sn", "Sn", "Sn", "Pt", "Pt", "Pt", "Pt", "Pt", "Pt", "Pt", "Pt", "Pt", "Sn", "Sn", "Sn", "Pt", "Pt", "Pt", "Pt", "Pt", "Pt", "Pt", "Pt", "Pt", "Sn", "Sn", "Sn", "Pt", "Pt", "Pt", "Pt", "Pt", "Pt", "Pt", "Pt", "Pt", "Sn", "Sn", "Sn"], "positions_A": [[-12.174, -1.616, 20.467], [-12.151, -1.583, 18.046], [-12.194, 0.566, 21.573], [-12.228, 0.486, 16.714], [-14.068, 1.62, 20.354], [-14.079, 1.625, 17.878], [-14.036, 3.772, 21.567], [-14.094, 3.845, 16.713], [-10.318, 1.608, 20.348], [-10.314, 1.608, 17.872], [-10.343, 3.76, 21.565], [-10.251, 3.783, 16.714], [-12.186, 4.864, 20.345], [-12.182, 4.877, 17.872], [-12.151, 7.017, 21.548], [-12.279, 7.071, 16.695], [-6.564, 1.593, 20.463], [-6.551, 1.565, 18.042], [-6.567, 3.783, 21.6], [-6.567, 3.789, 17.048], [-8.466, 4.875, 20.465], [-8.5, 4.888, 18.043], [-8.451, 7.07, 21.553], [-8.425, 6.943, 16.691], [-10.315, 8.115, 20.309], [-10.314, 8.12, 17.82], [-10.345, 10.251, 21.554], [-10.241, 10.343, 16.688], [0.009, 0.053, 14.071], [-3.727, 4.296, 14.082], [-5.616, -1.08, 13.987], [-2.824, 7.04, 13.988], [-4.735, 1.596, 14.073], [-6.55, -3.752, 14.083], [-7.539, 1.068, 14.084], [-1.872, 2.153, 13.989], [-3.705, -3.281, 14.074], [-2.81, -0.543, 13.946], [-6.562, 3.785, 14.038], [-0.94, 4.868, 13.918], [-6.25, 2.165, 11.717], [-0.625, 3.248, 11.717], [-2.5, -2.165, 11.717], [-7.188, -0.541, 11.717], [-1.563, 0.541, 11.717], [-5.313, 4.872, 11.717], [-4.375, 0.0, 11.717], [-8.126, 4.33, 11.717], [-2.5, 5.413, 11.717], [-9.063, 1.624, 11.817], [-3.438, 2.706, 11.817], [-5.313, -2.706, 11.817], [-3.125, 1.083, 9.464], [-6.875, 5.413, 9.464], [-8.751, 0.0, 9.464], [-4.063, -1.624, 9.464], [-7.813, 2.706, 9.464], [-2.188, 3.789, 9.464], [-3.125, 8.661, 9.464], [-5.0, 3.248, 9.464], [-6.875, -2.165, 9.464], [-5.938, 0.541, 9.405], [-7.813, -4.872, 9.405], [-4.063, 5.954, 9.405], [-1.875, 9.743, 7.211], [-3.75, 4.33, 7.211], [-5.625, -1.083, 7.211], [-2.813, 7.037, 7.211], [-4.688, 1.624, 7.211], [-6.563, -3.789, 7.211], [-7.5, 1.083, 7.211], [-1.875, 2.165, 7.211], [-3.75, -3.248, 7.211], [-2.813, -0.541, 7.0], [-6.563, 3.789, 7.0], [-0.938, 4.872, 7.0]]}, "structure_after_dft": {"cell_A": [[-1.875, 9.743, 0.0], [-7.5, -6.496, 0.0], [0.0, 0.0, 28.6]], "symbols": ["Ga", "Ga", "Se", "Se", "Ga", "Ga", "Se", "Se", "Ga", "Ga", "Se", "Se", "Ga", "Ga", "Se", "Se", "Ga", "Ga", "Se", "Se", "Ga", "Ga", "Se", "Se", "Ga", "Ga", "Se", "Se", "Pt", "Pt", "Pt", "Pt", "Pt", "Pt", "Pt", "Pt", "Pt", "Sn", "Sn", "Sn", "Pt", "Pt", "Pt", "Pt", "Pt", "Pt", "Pt", "Pt", "Pt", "Sn", "Sn", "Sn", "Pt", "Pt", "Pt", "Pt", "Pt", "Pt", "Pt", "Pt", "Pt", "Sn", "Sn", "Sn", "Pt", "Pt", "Pt", "Pt", "Pt", "Pt", "Pt", "Pt", "Pt", "Sn", "Sn", "Sn"], "positions_A": [[-12.159, -1.61, 20.425], [-12.13, -1.592, 18.013], [-12.18, 0.571, 21.52], [-12.208, 0.479, 16.689], [-14.063, 1.612, 20.321], [-14.054, 1.617, 17.863], [-14.042, 3.767, 21.52], [-14.107, 3.836, 16.689], [-10.303, 1.63, 20.321], [-10.312, 1.635, 17.863], [-10.343, 3.781, 21.52], [-10.25, 3.802, 16.689], [-12.198, 4.877, 20.321], [-12.199, 4.866, 17.863], [-12.143, 7.03, 21.506], [-12.281, 7.045, 16.625], [-6.565, 1.592, 20.425], [-6.564, 1.557, 18.013], [-6.563, 3.789, 21.53], [-6.563, 3.788, 17.034], [-8.464, 4.89, 20.425], [-8.496, 4.905, 18.013], [-8.455, 7.08, 21.506], [-8.4, 6.952, 16.626], [-10.313, 8.119, 20.258], [-10.314, 8.119, 17.768], [-10.342, 10.249, 21.506], [-10.26, 10.359, 16.626], [0.087, 0.061, 14.087], [-3.642, 4.35, 14.127], [-5.532, -1.069, 14.02], [-2.871, 7.11, 14.02], [-4.786, 1.671, 14.086], [-6.634, -3.705, 14.127], [-7.538, 0.98, 14.126], [-1.91, 2.078, 14.019], [-3.741, -3.356, 14.086], [-2.814, -0.542, 13.95], [-6.563, 3.789, 14.043], [-0.937, 4.872, 13.912], [-6.25, 2.165, 11.746], [-0.625, 3.248, 11.746], [-2.5, -2.165, 11.746], [-7.188, -0.541, 11.746], [-1.563, 0.541, 11.746], [-5.313, 4.872, 11.746], [-4.375, 0.0, 11.746], [-8.126, 4.33, 11.746], [-2.5, 5.413, 11.746], [-9.063, 1.624, 11.81], [-3.438, 2.706, 11.81], [-5.313, -2.706, 11.81], [-3.125, 1.083, 9.499], [-6.875, 5.413, 9.499], [-8.751, 0.0, 9.499], [-4.063, -1.624, 9.499], [-7.813, 2.706, 9.499], [-2.188, 3.789, 9.499], [-3.125, 8.661, 9.499], [-5.0, 3.248, 9.499], [-6.875, -2.165, 9.499], [-5.938, 0.541, 9.4], [-7.813, -4.872, 9.4], [-4.063, 5.954, 9.4], [-1.875, 9.743, 7.229], [-3.75, 4.33, 7.229], [-5.625, -1.083, 7.229], [-2.813, 7.037, 7.229], [-4.688, 1.624, 7.229], [-6.563, -3.789, 7.229], [-7.5, 1.083, 7.229], [-1.875, 2.165, 7.229], [-3.75, -3.248, 7.229], [-2.813, -0.541, 7.029], [-6.563, 3.789, 7.029], [-0.938, 4.872, 7.029]]}}, {"contact_thickness": "5 planes", "contact_strains": [0.0103, 0.0103], "area_A2": 85.26, "weight": 0.5, "values": {"electron_barrier_eV": 0.954, "hole_barrier_eV": 2.034, "work_function_of_slab_underside_eV": 5.232, "vacuum_level_change_on_adding_sheet_eV": -0.955, "rigid_work_of_separation_J_per_m2": 0.663, "spacing_between_outer_planes_A": 2.685}, "largest_force_eV_per_A": 0.014, "structure_from_learned_potential": {"cell_A": [[-1.875, 9.743, 0.0], [-7.5, -6.496, 0.0], [0.0, 0.0, 30.913]], "symbols": ["Ga", "Ga", "Se", "Se", "Ga", "Ga", "Se", "Se", "Ga", "Ga", "Se", "Se", "Ga", "Ga", "Se", "Se", "Ga", "Ga", "Se", "Se", "Ga", "Ga", "Se", "Se", "Ga", "Ga", "Se", "Se", "Pt", "Pt", "Pt", "Pt", "Pt", "Pt", "Pt", "Pt", "Pt", "Sn", "Sn", "Sn", "Pt", "Pt", "Pt", "Pt", "Pt", "Pt", "Pt", "Pt", "Pt", "Sn", "Sn", "Sn", "Pt", "Pt", "Pt", "Pt", "Pt", "Pt", "Pt", "Pt", "Pt", "Sn", "Sn", "Sn", "Pt", "Pt", "Pt", "Pt", "Pt", "Pt", "Pt", "Pt", "Pt", "Sn", "Sn", "Sn", "Pt", "Pt", "Pt", "Pt", "Pt", "Pt", "Pt", "Pt", "Pt", "Sn", "Sn", "Sn"], "positions_A": [[-8.432, 0.573, 22.667], [-8.422, 0.57, 20.194], [-8.395, 2.726, 23.868], [-8.519, 2.76, 19.012], [-10.291, 3.834, 22.782], [-10.263, 3.854, 20.362], [-10.313, 6.02, 23.88], [-10.34, 5.924, 19.033], [-6.559, 3.822, 22.626], [-6.554, 3.81, 20.137], [-6.59, 5.959, 23.87], [-6.481, 6.034, 19.006], [-8.434, 7.066, 22.664], [-8.426, 7.047, 20.191], [-8.458, 9.217, 23.882], [-8.368, 9.219, 19.029], [-2.81, 3.828, 22.66], [-2.818, 3.82, 20.186], [-2.778, 5.974, 23.887], [-2.831, 6.041, 19.025], [-4.682, 7.042, 22.782], [-4.666, 6.998, 20.36], [-4.686, 9.235, 23.913], [-4.682, 9.224, 19.367], [-6.582, 10.33, 22.777], [-6.617, 10.326, 20.355], [-6.564, 12.524, 23.864], [-6.538, 12.383, 19.005], [-0.001, -0.038, 16.389], [-3.765, 4.32, 16.299], [-5.64, -1.032, 16.39], [-2.845, 6.986, 16.396], [-4.654, 1.638, 16.388], [-6.554, -3.797, 16.3], [-7.493, 1.097, 16.301], [-1.82, 2.158, 16.389], [-3.78, -3.238, 16.398], [-2.809, -0.545, 16.36], [-6.565, 3.787, 16.239], [-0.934, 4.872, 16.263], [-6.25, 2.165, 14.031], [-0.625, 3.248, 14.031], [-2.5, -2.165, 14.031], [-7.188, -0.541, 14.031], [-1.563, 0.541, 14.031], [-5.313, 4.872, 14.031], [-4.375, 0.0, 14.031], [-8.126, 4.33, 14.031], [-2.5, 5.413, 14.031], [-9.063, 1.624, 14.116], [-3.438, 2.706, 14.116], [-5.313, -2.706, 14.116], [-3.125, 1.083, 11.761], [-6.875, 5.413, 11.761], [-8.751, 0.0, 11.761], [-4.063, -1.624, 11.761], [-7.813, 2.706, 11.761], [-2.188, 3.789, 11.761], [-3.125, 8.661, 11.761], [-5.0, 3.248, 11.761], [-6.875, -2.165, 11.761], [-5.938, 0.541, 11.741], [-7.813, -4.872, 11.741], [-4.063, 5.954, 11.741], [-1.875, 9.743, 9.482], [-3.75, 4.33, 9.482], [-5.625, -1.083, 9.482], [-2.813, 7.037, 9.482], [-4.688, 1.624, 9.482], [-6.563, -3.789, 9.482], [-7.5, 1.083, 9.482], [-1.875, 2.165, 9.482], [-3.75, -3.248, 9.482], [-2.813, -0.541, 9.461], [-6.563, 3.789, 9.461], [-0.938, 4.872, 9.461], [-6.25, 2.165, 7.238], [-0.625, 3.248, 7.238], [-2.5, -2.165, 7.238], [-7.188, -0.541, 7.238], [-1.563, 0.541, 7.238], [-5.313, 4.872, 7.238], [-4.375, 0.0, 7.238], [-6.25, -5.413, 7.238], [-2.5, 5.413, 7.238], [-1.563, 8.12, 7.0], [-3.438, 2.706, 7.0], [-5.313, -2.706, 7.0]]}, "structure_after_dft": {"cell_A": [[-1.875, 9.743, 0.0], [-7.5, -6.496, 0.0], [0.0, 0.0, 30.913]], "symbols": ["Ga", "Ga", "Se", "Se", "Ga", "Ga", "Se", "Se", "Ga", "Ga", "Se", "Se", "Ga", "Ga", "Se", "Se", "Ga", "Ga", "Se", "Se", "Ga", "Ga", "Se", "Se", "Ga", "Ga", "Se", "Se", "Pt", "Pt", "Pt", "Pt", "Pt", "Pt", "Pt", "Pt", "Pt", "Sn", "Sn", "Sn", "Pt", "Pt", "Pt", "Pt", "Pt", "Pt", "Pt", "Pt", "Pt", "Sn", "Sn", "Sn", "Pt", "Pt", "Pt", "Pt", "Pt", "Pt", "Pt", "Pt", "Pt", "Sn", "Sn", "Sn", "Pt", "Pt", "Pt", "Pt", "Pt", "Pt", "Pt", "Pt", "Pt", "Sn", "Sn", "Sn", "Pt", "Pt", "Pt", "Pt", "Pt", "Pt", "Pt", "Pt", "Pt", "Sn", "Sn", "Sn"], "positions_A": [[-8.435, 0.583, 22.646], [-8.433, 0.582, 20.191], [-8.383, 2.731, 23.836], [-8.515, 2.746, 18.956], [-10.277, 3.833, 22.753], [-10.24, 3.846, 20.34], [-10.294, 6.018, 23.84], [-10.33, 5.928, 19.028], [-6.55, 3.822, 22.593], [-6.552, 3.819, 20.109], [-6.579, 5.953, 23.839], [-6.504, 6.05, 18.946], [-8.412, 7.07, 22.646], [-8.416, 7.064, 20.19], [-8.458, 9.224, 23.841], [-8.372, 9.235, 19.024], [-2.806, 3.81, 22.645], [-2.812, 3.81, 20.19], [-2.778, 5.964, 23.842], [-2.837, 6.036, 19.025], [-4.679, 7.04, 22.751], [-4.69, 6.994, 20.336], [-4.677, 9.233, 23.864], [-4.68, 9.231, 19.36], [-6.575, 10.332, 22.75], [-6.613, 10.358, 20.335], [-6.566, 12.522, 23.836], [-6.52, 12.404, 18.948], [-0.098, -0.021, 16.401], [-3.847, 4.305, 16.33], [-5.741, -1.051, 16.404], [-2.779, 6.92, 16.41], [-4.619, 1.548, 16.398], [-6.496, -3.857, 16.329], [-7.474, 1.177, 16.328], [-1.794, 2.25, 16.403], [-3.718, -3.15, 16.404], [-2.811, -0.54, 16.372], [-6.564, 3.789, 16.237], [-0.936, 4.871, 16.258], [-6.25, 2.165, 14.041], [-0.625, 3.248, 14.041], [-2.5, -2.165, 14.041], [-7.188, -0.541, 14.041], [-1.563, 0.541, 14.041], [-5.313, 4.872, 14.041], [-4.375, 0.0, 14.041], [-8.126, 4.33, 14.041], [-2.5, 5.413, 14.041], [-9.063, 1.624, 14.13], [-3.438, 2.706, 14.13], [-5.313, -2.706, 14.13], [-3.125, 1.083, 11.785], [-6.875, 5.413, 11.785], [-8.751, 0.0, 11.785], [-4.063, -1.624, 11.785], [-7.813, 2.706, 11.785], [-2.188, 3.789, 11.785], [-3.125, 8.661, 11.785], [-5.0, 3.248, 11.785], [-6.875, -2.165, 11.785], [-5.938, 0.541, 11.738], [-7.813, -4.872, 11.738], [-4.063, 5.954, 11.738], [-1.875, 9.743, 9.507], [-3.75, 4.33, 9.507], [-5.625, -1.083, 9.507], [-2.813, 7.037, 9.507], [-4.688, 1.624, 9.507], [-6.563, -3.789, 9.507], [-7.5, 1.083, 9.507], [-1.875, 2.165, 9.507], [-3.75, -3.248, 9.507], [-2.813, -0.541, 9.442], [-6.563, 3.789, 9.442], [-0.938, 4.872, 9.442], [-6.25, 2.165, 7.247], [-0.625, 3.248, 7.247], [-2.5, -2.165, 7.247], [-7.188, -0.541, 7.247], [-1.563, 0.541, 7.247], [-5.313, 4.872, 7.247], [-4.375, 0.0, 7.247], [-6.25, -5.413, 7.247], [-2.5, 5.413, 7.247], [-1.563, 8.12, 7.011], [-3.438, 2.706, 7.011], [-5.313, -2.706, 7.011]]}}], "notes_on_the_results": {"notes": ["some of the sheet's atoms lie about a bond's length from the contact's, so mixed states may lie in its gap"]}, "run_times": ["starting structure from the learned potential PET-MAD, 2 runs (76 to 88 atoms): 73 to 82 s each on 16 vCPUs (AMD EPYC).", "r²SCAN+rVV10 relaxation in our DFT code, 2 runs (76 to 88 atoms): 1,557 to 1,639 s each on 16 vCPUs (Intel Xeon).", "r²SCAN+rVV10 single point in our DFT code, 2 runs (76 to 88 atoms): 113 to 160 s each on 60 vCPUs (AMD EPYC).", "r²SCAN+rVV10 single points on the whole and its two parts in our DFT code, 2 runs (76 to 88 atoms): 238 to 328 s each on 16 vCPUs (AMD EPYC)."]}